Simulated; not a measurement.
{"formula": "Ti2AuAl", "space_group": "P4/mmm", "property": "magnetic ground state among collinear orders", "method": {"name": "r²SCAN", "program": "dft", "known_error": "On metals with no moment on V to Ni or in an f shell in our tests, it told rightly whether a magnet has a net moment or is an antiferromagnet in 4 of 7, gave moments to 7 of 18 that have no magnetic order, and made weak magnets' moments several times too large. Its competing phases and elements may have used one too. Put on one zero, their energies agreed within 0.13 meV per atom in nine of ten, but about one magnetic run in fifty ended in another state."}, "notes": ["The moments are spins alone, and a site's is that within a sphere whose radius is about 0.4 of its atom's shortest bond.", "The values with spin–orbit coupling rest on a further run, with no atom moved and the spins started along c. All the others leave it out.", "The polarisation is averaged over about 0.1 eV.", "r²SCAN can give a metal moments that are too large, or that the real one lacks, and can choose the wrong order."], "caution": "Some of these results are doubtful; see the notes after them.", "structure": {"cell": {"a": 3.929, "c": 4.231}, "sites": [["Ti", "2e", 0, 0.5, 0.5], ["Au", "1a", 0, 0, 0], ["Al", "1c", 0.5, 0.5, 0]], "relaxed_in": "r²SCAN", "starting_structure": "a calculated one from the Open Quantum Materials Database"}, "values": {"magnetic_order": "ferromagnetic", "kind_of_order_is_decided_in_this_method": false, "net_moment_μB_per_formula_unit": 2.06, "magnetisation_T": 0.37, "site_moments_μB": {"Ti": 0.81, "Au": 0.05}, "spin_polarisation_at_fermi_level_percent": 34, "with_spin_orbit": {"sizes_of_spin_moments_μB": {"Ti": 0.8}, "net_spin_moment_μB_per_formula_unit": 2.0}, "without_it_on_the_same_k_points": {"sizes_of_spin_moments_μB": {"Ti": 0.8}, "net_spin_moment_μB_per_formula_unit": 2.0}, "list_of_orders": [{"order": "spins opposed in none of the Ti–Ti pairs at 2.79 Å and half at 4.19 Å", "energy_meV_per_magnetic_atom": -0.6}, {"order": "spins opposed in none of the Ti–Ti pairs at 2.79 Å and all at 4.19 Å", "energy_meV_per_magnetic_atom": -0.3}, {"order": "parallel spins", "energy_meV_per_magnetic_atom": 0}, {"order": "spins opposed in half of the Ti–Ti pairs at 2.79 Å and all at 4.19 Å", "energy_meV_per_magnetic_atom": 14.3}]}, "ground_state": {"method": "r²SCAN", "program": "dft", "energy_above_hull_meV_per_atom": 0}, "notes_on_the_results": {"notes": ["By their coarse meshes of k-points, the list's energies can be several meV off.", "The magnetic order is undecided, since the lowest states are too close to rank with confidence. One of them has opposed spins and no net moment, and the values are for another.", "This is the lowest state found from 12 collinear starts. The list's distances and energies, per Ti, are from rougher runs with fewer k-points, on the structure relaxed from parallel spins. With the two compared states relaxed and with the full k-points, the best other state lies 1.8 meV per Ti higher. The list leaves out further states, from +14.3 up."]}}